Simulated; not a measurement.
{"formula": "ErPO4", "space_group": "I4_1/amd", "property": "point defect", "of": {"defect": "Cl on O's site"}, "method": {"name": "HSE06 supercell at one k-point, with the atoms held where r²SCAN left them after a search in PBEsol, and corrected for its size", "program": "VASP 6.6.1, with our DFT code for the band gap and the permittivities, and pydefect 0.10.1 for the correction"}, "notes": ["Charges from +1 to −1 were calculated, in a supercell of 72 atoms whose images lie 9.7 Å apart. There, at one mean-value k-point, away from Γ, VASP relaxed twelve defect structures with PBEsol, and then, with r²SCAN, the best at each charge that the defect held. A relaxation stops, often at its first step in the second functional, once it is predicted to gain under 4 meV more in the first or 8 meV in the second, and that gain is counted. One that runs out of steps may have up to 50 meV left. The size correction (after Kumagai and Oba) uses a static permittivity of 8.0 to 9.2 by axis.", "Only the nearest neighbours are listed, so longer bonds may be left out.", "The remaining notes are on the crystal's structure and ground state.", "Er is calculated as trivalent, with its 4f electrons held in the core, so their moment and levels are left out. Its PAW file is pslibrary's, regenerated with an added f projector that was set by agreement with VASP.", "The gap in r²SCAN is usually too narrow, but the 4f levels that are left out, above all Pr's and Tb's, can really lie inside a wide gap, and make the real one narrower still."], "caution": "Some of these results are doubtful; see the notes after them.", "structure": {"origin_choice": 2, "cell": {"a": 6.835, "c": 5.971}, "sites": [["Er", "4a", 0, 0.75, 0.125], ["P", "4b", 0, 0.25, 0.375], ["O", "16h", 0, 0.0741, 0.2138]], "relaxed_in": "r²SCAN", "starting_structure": "a measured one from the Crystallography Open Database"}, "values": {"host_band_gap_eV": 8.09, "stable_charges": [1, -1], "transition_levels": [{"charges": "+1/-1", "above_valence_band_eV": 4.55, "below_conduction_band_eV": 3.54}]}, "ground_state": {"method": "r²SCAN", "program": "our DFT code", "energy_above_hull_meV_per_atom": 0, "magnetic_order_without_4f_moments": "none"}, "notes_on_the_results": {"notes": ["VASP then ran HSE06 on three of the defect's structures and on the perfect cell, with the atoms held. Those are the states that were stable in r²SCAN or might become so, and the hybrid hasn't tested any other charge. The valence-band top is the perfect cell's highest level, moved by r²SCAN's step from its k-point to the true top, and the gap of 8.1 eV is HSE06's by our DFT code. The 4f electrons of Er are held in the core, so any band edge, level or trapping that they would bring is left out.", "As the Fermi level rises through the gap, the defect's charge goes from +1 to −1. (+1/−1) lies 4.55 eV above the valence-band top and 3.54 eV below the conduction-band bottom. It takes more than one electron at once (negative U), and there the charge 0 lies 0.52 eV higher.", "Counting from the valence-band top, the study from r²SCAN's energies, in the same gap, has (+1/−1) at 4.51 eV.", "At a charge of +1, it has 1 P at 2.02 Å and 2 Er at 2.54 to 2.66 Å, where O had 1 P at 1.54 Å and 2 Er at 2.28 to 2.35 Å, and lies 0.3 Å off the site. At a charge of −1, it has 2 Er at 2.48 to 2.56 Å, 6 O at 2.71 to 2.90 Å and 1 P at 2.85 Å, where O had 1 P at 1.54 Å, 2 Er at 2.28 to 2.35 Å and 6 O at 2.40 to 2.93 Å, and one P atom has moved 1.3 Å away from the defect's site.", "HSE06 often makes so wide a gap too narrow, by a few tenths of an eV or, in the widest, by over 2 eV, so levels may lie further from one edge or both than is given, and one just inside the true gap may be missed.", "The remaining notes are on the crystal's structure and ground state.", "Learned potentials relaxed some other structures of this formula and put them higher, and DFT didn't calculate them, so one may still be lower."], "on_the_method": {"known_error": "Twenty donors' levels were 0.13 eV from measured ones on average, but the eight deeper than 0.1 eV were 0.3 off and the worst 1.2."}}, "run_times": {"this_property": ["Our DFT code, r²SCAN single point (12 atoms, 4×4×4 k-mesh): 5 s on 4 vCPUs (Intel Xeon 6975P-C).", "Our DFT code, HSE06 single point with band energies (12 atoms, 32 k-points, bands at 1 k-point): 18 s on 16 vCPUs (AMD EPYC).", "Our DFT code, r²SCAN single point with band energies (12 atoms, 5×5×5 k-mesh, bands at 4 k-points): 6 s on 4 vCPUs (AMD EPYC).", "Our DFT code, r²SCAN DFPT Γ-point phonons, permittivity and Born charges with their ground state (12 atoms, 4×4×4 k-mesh): 47 s on 16 vCPUs (AMD EPYC).", "pydefect, finite-size charge corrections, 12 runs: 1 to 2 s each on 4 vCPUs (AMD EPYC), summing to 23 s.", "Its runs, timed or not, include those on the perfect crystal, and the semilocal search for the defect's structures."]}}